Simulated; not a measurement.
{"formula": "Gd4Mo4O11", "space_group": "Pbam", "property": "Bader charges", "method": {"name": "r²SCAN+U (U = 2.7 eV on Mo), with Bader's analysis of the density", "program": "our DFT code", "known_error": "In our tests on over 100 crystals, our DFT code's and VASP's mean charges of an element differed by 0.01 e in the median, and by about 0.3 e at most, in perchlorates, where our DFT code's match a calculation with all the electrons."}, "notes": ["Sites are numbered by element in the order of the structure's list, and are given only where an element's atoms differ by 0.05 e or more.", "A Bader charge is not an oxidation state: in a salt it's usually smaller, and in an alloy it also counts how the atoms share the space.", "Our own script averages the atoms' charges, and gives any maximum of the density on a bond between two like atoms of a non-metal or metalloid to those atoms.", "The remaining notes are on the crystal's structure and ground state.", "The gap in r²SCAN+U may be too narrow, but a U on Mo or W can also open a gap in a crystal that is really a metal.", "r²SCAN+U can choose the wrong magnetic order, or give one to a crystal that really has none."], "caution": "The crystal's structure or ground state is in some doubt; see the notes after the results.", "structure": {"cell": {"a": 10.895, "b": 16.175, "c": 5.854}, "sites": [["Gd", "4g", 0.0821, 0.0975, 0], ["Gd", "4g", 0.179, 0.7755, 0], ["Gd", "4h", 0.1026, 0.2365, 0.5], ["Gd", "4h", 0.1134, 0.9209, 0.5], ["Mo", "4g", 0.0988, 0.4278, 0], ["Mo", "4h", 0.0938, 0.4335, 0.5], ["Mo", "8i", 0.1363, 0.5877, 0.2513], ["O", "4e", 0, 0, 0.2533], ["O", "4g", 0.0463, 0.6578, 0], ["O", "4g", 0.2334, 0.5203, 0], ["O", "4h", 0.0415, 0.6559, 0.5], ["O", "4h", 0.2339, 0.521, 0.5], ["O", "8i", 0.0343, 0.8267, 0.2514], ["O", "8i", 0.1928, 0.3609, 0.259], ["O", "8i", 0.2292, 0.174, 0.2383]], "relaxed_in": "r²SCAN+U (U = 2.7 eV on Mo)", "starting_structure": "a measured one from the Crystallography Open Database"}, "values": {"mean_charges_e": {"Gd": 2.16, "Mo": 1.45, "O": -1.31}, "charges_of_unlike_sites_e": {"Mo1": 1.33, "Mo2": 1.15, "Mo3": 1.67, "O1": -1.39, "O2": -1.26, "O3": -1.28, "O4": -1.25, "O5": -1.27, "O6": -1.38, "O7": -1.31, "O8": -1.31}, "mean_basin_volumes_Å3": {"Gd": 14.8, "Mo": 12.9, "O": 13.4}}, "ground_state": {"method": "r²SCAN+U", "program": "our DFT code", "energy_above_hull_meV_per_atom": 112, "magnetic_order": "antiferromagnetic"}, "notes_on_the_results": {"notes": ["The remaining notes are on the crystal's structure and ground state.", "The lowest calculated mixture of competing phases rests on the fitted energy of Mo, with which that metal's compounds are usually off by 0.1 eV for each of its atoms, and seldom by over 0.3. Alloys and other metal-rich compounds of Mo are left out in r²SCAN+U, and one of them might lower the mixture.", "In its magnetic order, a distortion shifts atoms by up to 0.04 Å, which is averaged out in the structure that is given.", "A U works against bonds between atoms of Mo or W, and favours moments in their place: in our tests with r²SCAN, it removed the pairs of MoO₂'s measured structure, and took the real La₂Mo₂O₇ from 9 to 67 meV per atom above the hull. Here such atoms have moments and lie near enough to bond, so those moments, the structure and any gap may be false, and the crystal may seem more stable than it is."]}, "run_times": {"this_property": ["Our DFT code, r²SCAN+U single point with Bader charges (76 atoms, 40 k-points, spin-polarised): 20 min on 32 vCPUs (AMD EPYC)."]}}